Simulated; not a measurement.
{"material": "amorphous B₀.₈Si₀.₂O₁.₆ on SiGe", "family": "amorphous insulators on silicon, germanium and other cubic channels", "design": {"channel": "SiGe", "host": "B", "guest": "Si", "share": 0.2, "nitrogen": 0}, "what": "one periodic stack of amorphous B₀.₈Si₀.₂O₁.₆ and SiGe(001), with two interfaces", "formula": "B44Ge44O104Si55", "method": "A stack is periodic, with two abrupt interfaces on SiGe(001), and has no native oxide, interlayer, hydrogen or fixed charge. The insulator has just enough extra anions to take the electrons of the faces' cut bonds. The channel is an unstrained, ordered cell of eight atoms, and not a random alloy. The insulator was melted and quenched between the faces by the learned potential PET-MAD, with every mass set to 25 u, under restraints that keep the channel whole, its back bonds free of anions, the anions apart and the film unpolarised. Then r²SCAN relaxed it for up to about eight steps at one k-point, with the channel's inner planes held, and lined up the two sides by the potentials at their atoms. The insulator's edges are medians over 6 cells of the glass alone, which PET-MAD quenched and r²SCAN relaxed. They are from PBE0 with 1/ε∞ of exact exchange, in one snapshot of PET-MAD's zero-point and 300 K vibrations. The channel's edges are HSE06's at r²SCAN's lattice, with the valence edge raised as spin–orbit coupling raises r²SCAN's. The code is our DFT code, but for the channel's lattice and spin–orbit shift and the glass's ε∞, which are VASP's.", "check_against_measurements": {"summary": "This method failed its check, against internal photoemission from one group on 12 channels and photoemission from seven groups on silicon. Between channels, a change in the insulator's conduction edge over the channel's valence edge was 0.68 eV off (root mean square), where 0.5 was allowed and predicting no change gives 0.70. A change of insulator was 0.69 eV off for electrons, against 0.64, and 0.87 for holes, against 0.92. Without silica, both were about twice as far off as predicting no change. Against internal photoemission, the conduction edges of insulators other than silica lay 0.5 eV too low on silicon, on average, and 0.5 eV too high on germanium. Barriers for holes were 0.7 eV too high on average, and Al₂O₃'s and HfO₂'s on silicon 0.9 to 2.3 eV too high. Nine of the alloy channels weren't compared, SiGe among them. The channel's gap, which the barrier for electrons subtracts, is unchecked, as are the density, the permittivity and the bonds.", "properties": {}}, "caveats": ["The potential feels no long-range field, and it sets where the ions near the interface end up, and so the interface's dipole. Melting eight pairs again in r²SCAN moved their mean barriers by up to 0.7 eV, and the standard errors leave that out.", "A stack has a gap if r²SCAN gives it over 0.3 eV at its one k-point. The others are averaged in, and the mean is unsound if they are the majority.", "By our own rule, a cell is partly crystallised if its cations' strongest Bragg peak is over half a perfect crystal's. Glassy ones have 0.15 to 0.4 of it, and some lie between.", "The hybrid's gaps of these glasses can miss those of real films by about 2 eV either way. Silica's is 9.9 eV against a measured 8.9 (Afanas'ev and Stesmans, 2000)."], "this_stack": {"electron_barrier_ev": 4.203, "hole_barrier_ev": 5.3, "r2scan_gap_at_one_k_point_ev": 0.53}, "mean_of_all_stacks": {"electron_barrier_ev": 3.948, "hole_barrier_ev": 5.555, "percent_with_a_gap": 70.0}, "partly_crystallised": false, "strongest_bragg_peak_of_the_cations": 0.208, "mean_atom_of_the_channel_faces": {"bonds_to_insulator_anions": 1.938, "bonds_to_insulator_cations": 0.0, "bonds_along_the_face": 0.0, "share_with_under_four_bonds": 0.062}, "largest_force_left_ev_angstrom": 0.082, "quench_ps": 13.8, "structure_from_learned_potential": {"lattice_angstrom": [[11.106, 0.0, 0.0], [0.0, 11.106, 0.0], [0.0, 0.0, 33.789]], "sites_fractional": [["Si", 0.0214, 0.0088, 0.4157], ["Ge", 0.2231, 0.2288, 0.4092], ["Si", 0.0269, 0.5565, 0.4144], ["Ge", 0.2469, 0.7473, 0.3984], ["Si", 0.4629, 0.9393, 0.4157], ["Ge", 0.7699, 0.2511, 0.406], ["Si", 0.5303, 0.5163, 0.4125], ["Ge", 0.7403, 0.7252, 0.4017], ["Si", 0.1104, 0.3837, 0.3742], ["Ge", 0.3861, 0.1144, 0.3759], ["Si", 0.1112, 0.88, 0.3669], ["Ge", 0.3871, 0.6117, 0.3682], ["Si", 0.6233, 0.3705, 0.3717], ["Ge", 0.8903, 0.1128, 0.3693], ["Si", 0.6124, 0.8703, 0.3699], ["Ge", 0.8865, 0.6178, 0.3635], ["Si", 0.002, 0.2544, 0.3293], ["Ge", 0.2492, 0.0035, 0.3298], ["Si", 0.0026, 0.7511, 0.3259], ["Ge", 0.2437, 0.4945, 0.3301], ["Si", 0.5023, 0.2435, 0.3312], ["Ge", 0.7431, 0.9988, 0.3301], ["Si", 0.5015, 0.7455, 0.3275], ["Ge", 0.7461, 0.4933, 0.3278], ["Si", 0.1223, 0.125, 0.2876], ["Ge", 0.3778, 0.375, 0.2876], ["Si", 0.1223, 0.625, 0.2876], ["Ge", 0.3778, 0.875, 0.2876], ["Si", 0.6223, 0.125, 0.2876], ["Ge", 0.8778, 0.375, 0.2876], ["Si", 0.6223, 0.625, 0.2876], ["Ge", 0.8778, 0.875, 0.2876], ["Si", 0.0027, 0.0, 0.2465], ["Ge", 0.2472, 0.25, 0.2465], ["Si", 0.0027, 0.5, 0.2465], ["Ge", 0.2472, 0.75, 0.2465], ["Si", 0.5027, 0.0, 0.2465], ["Ge", 0.7472, 0.25, 0.2465], ["Si", 0.5027, 0.5, 0.2465], ["Ge", 0.7472, 0.75, 0.2465], ["Si", 0.1223, 0.375, 0.2054], ["Ge", 0.3778, 0.125, 0.2054], ["Si", 0.1223, 0.875, 0.2054], ["Ge", 0.3778, 0.625, 0.2054], ["Si", 0.6223, 0.375, 0.2054], ["Ge", 0.8778, 0.125, 0.2054], ["Si", 0.6223, 0.875, 0.2054], ["Ge", 0.8778, 0.625, 0.2054], ["Si", 0.0027, 0.25, 0.1643], ["Ge", 0.2472, 0.0, 0.1643], ["Si", 0.0027, 0.75, 0.1643], ["Ge", 0.2472, 0.5, 0.1643], ["Si", 0.5027, 0.25, 0.1643], ["Ge", 0.7472, 0.0, 0.1643], ["Si", 0.5027, 0.75, 0.1643], ["Ge", 0.7472, 0.5, 0.1643], ["Si", 0.1223, 0.125, 0.1233], ["Ge", 0.3778, 0.375, 0.1233], ["Si", 0.1223, 0.625, 0.1233], ["Ge", 0.3778, 0.875, 0.1233], ["Si", 0.6223, 0.125, 0.1233], ["Ge", 0.8778, 0.375, 0.1233], ["Si", 0.6223, 0.625, 0.1233], ["Ge", 0.8778, 0.875, 0.1233], ["Si", 0.0045, 0.9971, 0.0825], ["Ge", 0.2483, 0.2491, 0.0827], ["Si", 0.0074, 0.4993, 0.0826], ["Ge", 0.245, 0.7517, 0.0797], ["Si", 0.5005, 0.0037, 0.0803], ["Ge", 0.749, 0.2441, 0.0815], ["Si", 0.5019, 0.5011, 0.0843], ["Ge", 0.7466, 0.7522, 0.0817], ["Si", 0.1217, 0.3701, 0.0418], ["Ge", 0.3794, 0.1342, 0.0393], ["Si", 0.116, 0.8769, 0.0377], ["Ge", 0.3805, 0.6218, 0.0425], ["Si", 0.6133, 0.3684, 0.0446], ["Ge", 0.8818, 0.118, 0.0411], ["Si", 0.6172, 0.8762, 0.0392], ["Ge", 0.8952, 0.635, 0.0435], ["Si", 0.015, 0.2323, 0.0018], ["Ge", 0.2251, 0.0317, 0.0009], ["Si", 0.9791, 0.7716, 0.9944], ["Ge", 0.2656, 0.4816, 0.003], ["Si", 0.4804, 0.2806, 0.9979], ["Ge", 0.7677, 0.9782, 0.9989], ["Si", 0.5277, 0.7174, 0.0026], ["Ge", 0.7419, 0.5115, 0.0138], ["B", 0.6797, 0.6975, 0.5008], ["O", 0.323, 0.5254, 0.7763], ["B", 0.9438, 0.5037, 0.6165], ["O", 0.2631, 0.3122, 0.7589], ["O", 0.8009, 0.2254, 0.7778], ["B", 0.0932, 0.588, 0.9446], ["O", 0.6902, 0.5076, 0.5642], ["O", 0.0858, 0.9164, 0.6245], ["O", 0.8779, 0.4456, 0.5886], ["B", 0.1116, 0.4394, 0.6614], ["Si", 0.7557, 0.8259, 0.6852], ["B", 0.5193, 0.6376, 0.9271], ["B", 0.5129, 0.6368, 0.8562], ["O", 0.4529, 0.6096, 0.8225], ["B", 0.7173, 0.504, 0.9263], ["O", 0.8793, 0.7952, 0.6632], ["O", 0.2705, 0.6519, 0.5947], ["O", 0.6049, 0.0114, 0.8102], ["O", 0.7328, 0.1682, 0.7137], ["O", 0.2871, 0.4001, 0.5593], ["B", 0.1719, 0.6687, 0.5708], ["O", 0.8605, 0.6946, 0.876], ["O", 0.4356, 0.2606, 0.576], ["O", 0.2068, 0.5671, 0.965], ["O", 0.7923, 0.2659, 0.4571], ["O", 0.0064, 0.2713, 0.4594], ["B", 0.8352, 0.1496, 0.5418], ["O", 0.487, 0.5673, 0.577], ["O", 0.1455, 0.8645, 0.8567], ["B", 0.2973, 0.0188, 0.5904], ["B", 0.7143, 0.5224, 0.7855], ["Si", 0.4112, 0.6563, 0.6052], ["O", 0.9419, 0.5519, 0.4546], ["Si", 0.7667, 0.6003, 0.8571], ["O", 0.762, 0.0632, 0.5258], ["O", 0.2317, 0.9276, 0.573], ["B", 0.1371, 0.8712, 0.5913], ["O", 0.0964, 0.3347, 0.6811], ["O", 0.7172, 0.297, 0.8381], ["Si", 0.2979, 0.8406, 0.7086], ["B", 0.2679, 0.881, 0.8575], ["O", 0.0585, 0.1058, 0.6689], ["B", 0.9153, 0.4171, 0.9584], ["O", 0.7139, 0.0412, 0.9541], ["O", 0.5866, 0.9464, 0.5231], ["O", 0.8617, 0.1498, 0.86], ["O", 0.9464, 0.9773, 0.4524], ["O", 0.1166, 0.1432, 0.9828], ["B", 0.6464, 0.0438, 0.5376], ["O", 0.296, 0.8447, 0.7562], ["B", 0.8691, 0.9471, 0.8065], ["B", 0.8237, 0.203, 0.7384], ["B", 0.4757, 0.146, 0.5703], ["O", 0.4405, 0.1172, 0.839], ["B", 0.3073, 0.3029, 0.8836], ["O", 0.8918, 0.2661, 0.6502], ["O", 0.9573, 0.8771, 0.8892], ["O", 0.1863, 0.5212, 0.6784], ["O", 0.0557, 0.4628, 0.6259], ["Si", 0.4988, 0.7707, 0.6557], ["O", 0.0086, 0.4845, 0.9526], ["O", 0.757, 0.7536, 0.7268], ["O", 0.6214, 0.8211, 0.7771], ["O", 0.8504, 0.7414, 0.4397], ["O", 0.4483, 0.6306, 0.6518], ["O", 0.8942, 0.6042, 0.6339], ["B", 0.4125, 0.4449, 0.4865], ["B", 0.9528, 0.1328, 0.8326], ["B", 0.1651, 0.6414, 0.6804], ["O", 0.3095, 0.5103, 0.4913], ["B", 0.2544, 0.945, 0.9246], ["Si", 0.7881, 0.2196, 0.6202], ["O", 0.3228, 0.9175, 0.8921], ["O", 0.1311, 0.9345, 0.9233], ["O", 0.4134, 0.0047, 0.7805], ["O", 0.2169, 0.2365, 0.8665], ["O", 0.3074, 0.9846, 0.9584], ["B", 0.8944, 0.806, 0.8638], ["O", 0.85, 0.1593, 0.5817], ["O", 0.4804, 0.4576, 0.4528], ["O", 0.9212, 0.2998, 0.9709], ["O", 0.2506, 0.7086, 0.698], ["B", 0.594, 0.5773, 0.5571], ["O", 0.0426, 0.2131, 0.8287], ["O", 0.3522, 0.8476, 0.4255], ["B", 0.9471, 0.696, 0.6547], ["O", 0.7242, 0.2342, 0.905], ["O", 0.4578, 0.7984, 0.6092], ["O", 0.1159, 0.5942, 0.9028], ["O", 0.1425, 0.5883, 0.5421], ["O", 0.2223, 0.2847, 0.4591], ["Si", 0.9964, 0.2304, 0.6813], ["B", 0.6674, 0.9308, 0.7873], ["B", 0.8602, 0.6433, 0.464], ["O", 0.6374, 0.6114, 0.4211], ["O", 0.8717, 0.8644, 0.9822], ["O", 0.6338, 0.6588, 0.8548], ["O", 0.7682, 0.4934, 0.8906], ["O", 0.5673, 0.2269, 0.9639], ["O", 0.293, 0.4226, 0.8918], ["B", 0.7289, 0.0856, 0.6834], ["B", 0.1159, 0.2869, 0.8494], ["O", 0.4336, 0.8494, 0.6899], ["B", 0.7691, 0.2266, 0.8668], ["B", 0.755, 0.4305, 0.5868], ["O", 0.6576, 0.6122, 0.766], ["Si", 0.1554, 0.0117, 0.6532], ["O", 0.7056, 0.3331, 0.6055], ["B", 0.5912, 0.9007, 0.486], ["O", 0.6416, 0.7803, 0.6599], ["B", 0.3382, 0.5759, 0.8137], ["O", 0.7835, 0.9659, 0.7785], ["O", 0.0921, 0.4073, 0.853], ["O", 0.1428, 0.6419, 0.4233], ["B", 0.0778, 0.8904, 0.8897], ["B", 0.7363, 0.3079, 0.798], ["O", 0.6478, 0.7949, 0.4773], ["B", 0.3932, 0.3437, 0.5505], ["O", 0.9601, 0.0266, 0.8125], ["O", 0.8568, 0.8416, 0.8273], ["O", 0.3797, 0.3768, 0.9834], ["O", 0.6077, 0.5511, 0.9341], ["O", 0.8005, 0.5481, 0.8143], ["O", 0.4893, 0.7187, 0.9559], ["O", 0.2151, 0.9462, 0.6908], ["O", 0.9386, 0.2173, 0.7252], ["O", 0.4577, 0.6427, 0.8924], ["O", 0.1083, 0.3853, 0.5077], ["B", 0.8986, 0.2504, 0.4783], ["O", 0.7834, 0.632, 0.4954], ["O", 0.6875, 0.4051, 0.7781], ["B", 0.4866, 0.0434, 0.8108], ["O", 0.5969, 0.6639, 0.5282], ["O", 0.6482, 0.6359, 0.0046], ["O", 0.537, 0.9667, 0.456], ["O", 0.1394, 0.0946, 0.4167], ["O", 0.0357, 0.6996, 0.9585], ["O", 0.3355, 0.8613, 0.8249], ["O", 0.5943, 0.1273, 0.5617], ["O", 0.0972, 0.7642, 0.576], ["O", 0.4528, 0.3663, 0.515], ["O", 0.7437, 0.9681, 0.6929], ["B", 0.1132, 0.3106, 0.4762], ["B", 0.3454, 0.9049, 0.7868], ["B", 0.6804, 0.7298, 0.757], ["O", 0.8979, 0.2245, 0.5173], ["Si", 0.2117, 0.472, 0.5256], ["Si", 0.1838, 0.5058, 0.8733], ["O", 0.7103, 0.1206, 0.645], ["O", 0.4129, 0.2474, 0.8933], ["O", 0.2435, 0.5872, 0.8384], ["O", 0.7886, 0.4639, 0.959], ["B", 0.4664, 0.1476, 0.877], ["O", 0.0624, 0.6955, 0.6676], ["B", 0.2898, 0.4162, 0.7663], ["O", 0.262, 0.0696, 0.6256], ["O", 0.5478, 0.0853, 0.8995], ["O", 0.3991, 0.0515, 0.5713], ["Si", 0.6397, 0.1453, 0.9313]]}, "structure_after_r2scan": {"lattice_angstrom": [[11.106, 0.0, 0.0], [0.0, 11.106, 0.0], [0.0, 0.0, 33.789]], "sites_fractional": [["Si", 0.0177, 0.0134, 0.4155], ["Ge", 0.2176, 0.2296, 0.4093], ["Si", 0.0203, 0.5599, 0.4138], ["Ge", 0.2443, 0.7468, 0.3993], ["Si", 0.4589, 0.9418, 0.415], ["Ge", 0.7684, 0.2556, 0.4038], ["Si", 0.5288, 0.5163, 0.411], ["Ge", 0.7359, 0.7296, 0.4007], ["Si", 0.1071, 0.3843, 0.3746], ["Ge", 0.381, 0.1175, 0.3767], ["Si", 0.1105, 0.8794, 0.3684], ["Ge", 0.3836, 0.6132, 0.3687], ["Si", 0.6182, 0.3704, 0.3703], ["Ge", 0.8905, 0.1154, 0.3686], ["Si", 0.6086, 0.8724, 0.3699], ["Ge", 0.8839, 0.6257, 0.3632], ["Si", 0.0015, 0.256, 0.3286], ["Ge", 0.2475, 0.0019, 0.3302], ["Si", 0.0044, 0.7536, 0.3255], ["Ge", 0.2422, 0.4937, 0.3299], ["Si", 0.4988, 0.2416, 0.3304], ["Ge", 0.7423, 0.9992, 0.3298], ["Si", 0.5001, 0.7449, 0.3274], ["Ge", 0.7476, 0.4939, 0.3279], ["Si", 0.1223, 0.125, 0.2876], ["Ge", 0.3778, 0.375, 0.2876], ["Si", 0.1223, 0.625, 0.2876], ["Ge", 0.3778, 0.875, 0.2876], ["Si", 0.6223, 0.125, 0.2876], ["Ge", 0.8778, 0.375, 0.2876], ["Si", 0.6223, 0.625, 0.2876], ["Ge", 0.8778, 0.875, 0.2876], ["Si", 0.0027, 0.0, 0.2465], ["Ge", 0.2472, 0.25, 0.2465], ["Si", 0.0027, 0.5, 0.2465], ["Ge", 0.2472, 0.75, 0.2465], ["Si", 0.5027, 0.0, 0.2465], ["Ge", 0.7472, 0.25, 0.2465], ["Si", 0.5027, 0.5, 0.2465], ["Ge", 0.7472, 0.75, 0.2465], ["Si", 0.1223, 0.375, 0.2054], ["Ge", 0.3778, 0.125, 0.2054], ["Si", 0.1223, 0.875, 0.2054], ["Ge", 0.3778, 0.625, 0.2054], ["Si", 0.6223, 0.375, 0.2054], ["Ge", 0.8778, 0.125, 0.2054], ["Si", 0.6223, 0.875, 0.2054], ["Ge", 0.8778, 0.625, 0.2054], ["Si", 0.0027, 0.25, 0.1643], ["Ge", 0.2472, 0.0, 0.1643], ["Si", 0.0027, 0.75, 0.1643], ["Ge", 0.2472, 0.5, 0.1643], ["Si", 0.5027, 0.25, 0.1643], ["Ge", 0.7472, 0.0, 0.1643], ["Si", 0.5027, 0.75, 0.1643], ["Ge", 0.7472, 0.5, 0.1643], ["Si", 0.1223, 0.125, 0.1233], ["Ge", 0.3778, 0.375, 0.1233], ["Si", 0.1223, 0.625, 0.1233], ["Ge", 0.3778, 0.875, 0.1233], ["Si", 0.6223, 0.125, 0.1233], ["Ge", 0.8778, 0.375, 0.1233], ["Si", 0.6223, 0.625, 0.1233], ["Ge", 0.8778, 0.875, 0.1233], ["Si", 0.0006, 0.9998, 0.0825], ["Ge", 0.248, 0.2495, 0.0832], ["Si", 0.0064, 0.5004, 0.0829], ["Ge", 0.2446, 0.7525, 0.0804], ["Si", 0.5005, 0.0039, 0.0806], ["Ge", 0.7476, 0.2455, 0.0818], ["Si", 0.5008, 0.5025, 0.0845], ["Ge", 0.7467, 0.7519, 0.0815], ["Si", 0.1217, 0.3718, 0.0425], ["Ge", 0.3786, 0.134, 0.0396], ["Si", 0.1133, 0.8775, 0.0388], ["Ge", 0.3798, 0.6239, 0.0424], ["Si", 0.6118, 0.369, 0.0445], ["Ge", 0.8785, 0.1215, 0.0401], ["Si", 0.6178, 0.8777, 0.0387], ["Ge", 0.8956, 0.6348, 0.0425], ["Si", 0.0177, 0.2341, 0.0022], ["Ge", 0.2224, 0.0305, 0.0029], ["Si", 0.9779, 0.7765, 0.9949], ["Ge", 0.2641, 0.483, 0.0039], ["Si", 0.476, 0.2829, 0.999], ["Ge", 0.7652, 0.9811, 0.9979], ["Si", 0.5307, 0.7162, 0.0031], ["Ge", 0.7407, 0.5109, 0.0147], ["B", 0.6612, 0.6868, 0.4993], ["O", 0.335, 0.5021, 0.7815], ["B", 0.9427, 0.5329, 0.6273], ["O", 0.2087, 0.3152, 0.7723], ["O", 0.7821, 0.2414, 0.7749], ["B", 0.0937, 0.5953, 0.9456], ["O", 0.7036, 0.5326, 0.5695], ["O", 0.1045, 0.9104, 0.6376], ["O", 0.8849, 0.4712, 0.5985], ["B", 0.0912, 0.4551, 0.6773], ["Si", 0.7423, 0.8457, 0.6892], ["B", 0.5189, 0.6303, 0.9285], ["B", 0.5174, 0.6357, 0.8585], ["O", 0.4652, 0.6019, 0.8239], ["B", 0.7191, 0.5046, 0.9273], ["O", 0.873, 0.8286, 0.67], ["O", 0.2748, 0.6214, 0.6029], ["O", 0.5825, 0.0344, 0.8122], ["O", 0.7079, 0.1861, 0.7111], ["O", 0.2804, 0.3984, 0.5562], ["B", 0.1798, 0.6568, 0.5799], ["O", 0.866, 0.7076, 0.8734], ["O", 0.4125, 0.2452, 0.5717], ["O", 0.2053, 0.5724, 0.9667], ["O", 0.7945, 0.2814, 0.4542], ["O", 0.0078, 0.2846, 0.4578], ["B", 0.8305, 0.1665, 0.5384], ["O", 0.4941, 0.5586, 0.5827], ["O", 0.1466, 0.8622, 0.8578], ["B", 0.3116, 0.0028, 0.5976], ["B", 0.7066, 0.5401, 0.7864], ["Si", 0.4143, 0.6374, 0.6129], ["O", 0.9322, 0.5551, 0.4535], ["Si", 0.7685, 0.6112, 0.8584], ["O", 0.7593, 0.082, 0.5208], ["O", 0.2439, 0.9076, 0.5837], ["B", 0.1512, 0.857, 0.6047], ["O", 0.0696, 0.3456, 0.6928], ["O", 0.6983, 0.3102, 0.8358], ["Si", 0.3041, 0.8389, 0.7138], ["B", 0.2694, 0.8631, 0.8615], ["O", 0.083, 0.1195, 0.6734], ["B", 0.9179, 0.4207, 0.9588], ["O", 0.7088, 0.0448, 0.9528], ["O", 0.5986, 0.9455, 0.5215], ["O", 0.8255, 0.1453, 0.855], ["O", 0.9368, 0.9887, 0.4515], ["O", 0.1185, 0.1439, 0.9836], ["B", 0.6469, 0.0523, 0.5333], ["O", 0.3001, 0.8165, 0.7611], ["B", 0.8611, 0.9633, 0.8056], ["B", 0.8016, 0.2069, 0.7365], ["B", 0.4696, 0.1374, 0.5682], ["O", 0.4055, 0.1045, 0.8444], ["B", 0.2701, 0.289, 0.8873], ["O", 0.9004, 0.2533, 0.6483], ["O", 0.9553, 0.8942, 0.8858], ["O", 0.1581, 0.5341, 0.699], ["O", 0.0499, 0.4893, 0.6407], ["Si", 0.5008, 0.7557, 0.6621], ["O", 0.0056, 0.4947, 0.9528], ["O", 0.7498, 0.7871, 0.7328], ["O", 0.6105, 0.8395, 0.7835], ["O", 0.8384, 0.7458, 0.4411], ["O", 0.4561, 0.6136, 0.6592], ["O", 0.8917, 0.6364, 0.6417], ["B", 0.4148, 0.4498, 0.4861], ["B", 0.926, 0.1468, 0.831], ["B", 0.1436, 0.6549, 0.6936], ["O", 0.3167, 0.5225, 0.4919], ["B", 0.2508, 0.9347, 0.9274], ["Si", 0.7892, 0.2278, 0.6186], ["O", 0.3216, 0.8924, 0.8971], ["O", 0.1278, 0.9415, 0.9231], ["O", 0.3914, 0.9932, 0.7852], ["O", 0.1747, 0.2367, 0.868], ["O", 0.3033, 0.9731, 0.9613], ["B", 0.8957, 0.8194, 0.8606], ["O", 0.842, 0.1703, 0.5785], ["O", 0.4825, 0.4602, 0.4524], ["O", 0.9298, 0.3023, 0.9697], ["O", 0.2433, 0.7242, 0.6933], ["B", 0.5946, 0.5776, 0.5601], ["O", 0.9957, 0.2459, 0.8302], ["O", 0.349, 0.85, 0.4253], ["B", 0.9357, 0.7229, 0.6668], ["O", 0.695, 0.2351, 0.9013], ["O", 0.4522, 0.782, 0.6165], ["O", 0.1195, 0.6016, 0.9038], ["O", 0.1527, 0.5994, 0.5456], ["O", 0.2229, 0.2942, 0.4586], ["Si", 0.9921, 0.2264, 0.6843], ["B", 0.651, 0.9533, 0.7916], ["B", 0.8473, 0.6431, 0.4631], ["O", 0.6375, 0.6096, 0.4185], ["O", 0.8702, 0.8674, 0.9815], ["O", 0.6356, 0.6709, 0.8591], ["O", 0.7745, 0.5053, 0.892], ["O", 0.5595, 0.2274, 0.9644], ["O", 0.2745, 0.4104, 0.894], ["B", 0.7046, 0.1026, 0.681], ["B", 0.0858, 0.3029, 0.849], ["O", 0.4413, 0.837, 0.6967], ["B", 0.7406, 0.2296, 0.8634], ["B", 0.7647, 0.4524, 0.5919], ["O", 0.6538, 0.6344, 0.768], ["Si", 0.1753, 0.0159, 0.6619], ["O", 0.7146, 0.3491, 0.6065], ["B", 0.5855, 0.8977, 0.4849], ["O", 0.6436, 0.7701, 0.6645], ["B", 0.3505, 0.565, 0.8168], ["O", 0.7653, 0.9915, 0.7824], ["O", 0.083, 0.4258, 0.851], ["O", 0.1372, 0.643, 0.4242], ["B", 0.0761, 0.8986, 0.8891], ["B", 0.7199, 0.3242, 0.7959], ["O", 0.6243, 0.7841, 0.4767], ["B", 0.3834, 0.337, 0.5473], ["O", 0.9527, 0.044, 0.8107], ["O", 0.8575, 0.8529, 0.8238], ["O", 0.3758, 0.3778, 0.9835], ["O", 0.6061, 0.5426, 0.9352], ["O", 0.7939, 0.5582, 0.8151], ["O", 0.4899, 0.7138, 0.9565], ["O", 0.2358, 0.9617, 0.7017], ["O", 0.9176, 0.1925, 0.7239], ["O", 0.4571, 0.6322, 0.8936], ["O", 0.1065, 0.4106, 0.5033], ["B", 0.8991, 0.2667, 0.4761], ["O", 0.766, 0.6241, 0.4932], ["O", 0.6769, 0.4252, 0.7768], ["B", 0.4603, 0.0434, 0.8147], ["O", 0.5808, 0.6488, 0.5273], ["O", 0.6538, 0.6385, 0.0032], ["O", 0.5318, 0.9683, 0.456], ["O", 0.1404, 0.0931, 0.4195], ["O", 0.038, 0.7086, 0.9586], ["O", 0.3402, 0.8388, 0.8298], ["O", 0.5866, 0.1338, 0.556], ["O", 0.107, 0.7484, 0.5925], ["O", 0.4493, 0.3646, 0.5136], ["O", 0.7038, 0.9845, 0.6913], ["B", 0.1139, 0.327, 0.474], ["B", 0.3415, 0.8833, 0.7918], ["B", 0.6731, 0.7538, 0.762], ["O", 0.8961, 0.2439, 0.5156], ["Si", 0.2138, 0.4848, 0.5244], ["Si", 0.1814, 0.5092, 0.8744], ["O", 0.7005, 0.1356, 0.6421], ["O", 0.3637, 0.2196, 0.901], ["O", 0.2573, 0.5844, 0.8415], ["O", 0.7891, 0.4614, 0.9597], ["B", 0.4316, 0.1331, 0.8829], ["O", 0.0337, 0.7081, 0.6902], ["B", 0.2665, 0.4078, 0.7753], ["O", 0.2822, 0.0606, 0.6321], ["O", 0.5239, 0.0796, 0.9032], ["O", 0.4095, 0.034, 0.576], ["Si", 0.6244, 0.1436, 0.9311]]}, "definitions": "The barrier for holes is the channel's valence edge less the insulator's, and that for electrons is the insulator's conduction edge less the channel's. By our own rule, the glass's valence edge passes over one filled level for every 20 anions, which in oxides usually puts it 0.2 to 0.7 eV under the highest, and with nitrogen can put it further. Its conduction edge passes over up to as many empty levels that are spread over fewer than ten atoms.", "run_times": ["r²SCAN and HSE06 on the channel's crystal in our DFT code (8 atoms): 40 s on 16 vCPUs (AMD EPYC).", "melt, quench and vibrations of the glass with PET-MAD, 6 runs (130 atoms): 3,027 to 3,882 s each on 4 vCPUs (AMD EPYC).", "r²SCAN relaxation of the glass in our DFT code, 6 runs (130 atoms): 197 to 810 s each on 16 vCPUs (AMD EPYC, Intel Xeon).", "levels of the glass in our DFT code, once with HSE06 and twice with dielectric-dependent PBE0, 6 runs (130 atoms): 247 to 446 s each on 16 vCPUs (AMD EPYC).", "melt and quench of the insulator on the channel with PET-MAD, 10 runs (247 atoms): 593 to 1,406 s each on 16 vCPUs (AMD EPYC, Intel Xeon).", "r²SCAN relaxation of the stack in our DFT code, 10 runs (247 atoms): 156 to 352 s each on 16 vCPUs (AMD EPYC, Intel Xeon)."]}